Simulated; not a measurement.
{"formula": "LiAsF6·3H2O", "space_group": "P6_3mc", "property": "band gap", "method": {"name": "HSE06, without phonons or spin–orbit coupling, but for the values that name the coupling", "program": "dft"}, "structure": {"cell": {"a": 8.269, "c": 5.285}, "sites": [["Li", "2a", 0, 0, -0.0043], ["H", "12d", 0.0597, 0.3049, 0.2399], ["As", "2b", "1/3", "2/3", 0.8844], ["O", "6c", 0.1115, 0.8885, 0.2461], ["F", "6c", 0.2338, 0.7662, 0.6971], ["F", "6c", 0.4328, 0.5672, 0.076]], "relaxed_in": "r²SCAN+rVV10", "starting_structure": "a calculated one from the Materials Project"}, "values": {"band_gap_eV": 6.26, "gap_type": "indirect, but nearly direct", "valence_top_at": "K", "conduction_bottom_at": "Γ", "least_direct_gap_eV": 6.27, "least_direct_gap_at": "Γ", "band_gap_with_spin_orbit_eV": 6.26}, "ground_state": {"method": "r²SCAN+rVV10", "program": "dft", "energy_above_hull_meV_per_atom": 0, "band_gap_eV": 4.8, "magnetic_order": "none"}, "notes_on_the_results": {"notes": ["Spin–orbit coupling doesn't change the gap in r²SCAN on this structure, and so is taken not to change HSE06's."], "on_the_method": {"known_error": "In our tests on 19 crystals other than halides to which it gave over 6 eV, HSE06 missed the measured gap, mostly an edge of absorption, by 0.65 eV on average, and was usually too narrow."}}, "run_times": {"this_property": ["HSE06 single point with band energies (34 atoms, 36 k-points, bands at 1 k-point): 37 s on 16 vCPUs (AMD EPYC).", "r²SCAN single point (34 atoms, 45 k-points): 14 s on 4 vCPUs (AMD EPYC).", "r²SCAN single point (34 atoms, 175 k-points): 9 s on 16 vCPUs (AMD EPYC).", "r²SCAN single point with band energies (34 atoms, 45 k-points, bands at 45 k-points): 16 s on 16 vCPUs (AMD EPYC).", "r²SCAN single point with band energies (34 atoms, 45 k-points, bands at 12 k-points): 34 s on 4 vCPUs (Intel Xeon).", "r²SCAN+SOC single point with band energies (34 atoms, 45 k-points, with a search for the band edges over many further k-points): 52 s on 16 vCPUs (AMD EPYC).", "Together these used 34 vCPU-minutes.", "Of these, the runs added for a study of the band edges with spin–orbit coupling (methods run: r²SCAN, r²SCAN+SOC) used 24 vCPU-minutes.", "A calculation may also rest on runs that weren't added for it."]}}